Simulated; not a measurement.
{"formula": "Ba3Cu2O4F2", "space_group": "I4/mmm", "property": "relaxed structure and formation energy", "method": {"name": "r²SCAN", "program": "dft", "known_error": "On oxides and halides in our tests, it missed measured formation enthalpies by 0.07 eV per atom and volumes by 1% on average. Its competing phases and elements may have used any of our builds. Put on one zero, their energies agreed within 0.13 meV per atom in nine of ten, but about one magnetic run in fifty ended in another state."}, "notes": ["A learned potential took the relaxation's first steps, and DFT finished it. No distortion of lower symmetry was looked for, except any that an order of spins or orbitals brings, so the crystal may be unstable against one.", "The hull is built from a list of measured and predicted phases of these elements, in the same method. Most of those were relaxed by a learned potential and then loosely by DFT, which in a few left the potential's cell as it was.", "In our tests the cohesive energies of 22 transition metals missed by 0.4 eV per atom on average, and a compound carries its elements' errors in proportion.", "A label such as Ba1 counts that element's sites, in the structure's order.", "The formation energy is relative to bcc Ba, fcc Cu, O₂ molecules and F₂ molecules.", "Our list of phases has no other structure of this formula, so none was compared.", "Its gap is called direct or indirect in the zone of the magnetic cell, which is twice as large as the crystal's primitive cell and folds its bands.", "r²SCAN can choose the wrong magnetic order, or give one to a crystal that really has none."], "caution": "Some of these results are doubtful; see the notes after them.", "structure": {"cell": {"a": 3.941, "c": 22.139}, "sites": [["Ba", "2a", 0, 0, 0], ["Ba", "4e", 0, 0, 0.1705], ["Cu", "4e", 0, 0, 0.4136], ["O", "8g", 0, 0.5, 0.0874], ["F", "4e", 0, 0, 0.2945]], "relaxed_in": "r²SCAN", "before_relaxation": {"source": "a calculated one from the Alexandria database", "space_group": "I4/mmm", "cell": {"a": 3.989, "c": 22.486}, "sites": [["Ba", "2a", 0, 0, 0], ["Ba", "4e", 0, 0, 0.1704], ["Cu", "4e", 0, 0, 0.4145], ["O", "8g", 0, 0.5, 0.0871], ["F", "4e", 0, 0, 0.2934]]}}, "values": {"formation_energy_eV_per_atom": -2.473, "energy_above_hull_meV_per_atom": 24, "cohesive_energy_eV_per_atom": 4.93, "band_gap_eV": 0.26, "gap_is_direct": false, "least_direct_gap_eV": 1.15, "density_g_per_cm3": 6.19, "volume_Å3_per_atom": 15.63, "magnetic_order": "antiferromagnetic", "kind_of_order_is_decided_in_this_method": true, "net_moment_μB_per_formula_unit": 0.0, "dimensions_of_bonding": 3, "is_polar": false, "nearest_neighbours_Å": {"Cu–O": 1.97, "Cu–F": 2.64, "Ba–O": 2.7}, "neighbours": {"Ba1": "8 O at 2.76 Å [distorted BaO₈ cube]", "Ba2": "4 O at 2.70 Å and 5 F (1 at 2.74 and 4 at 2.89 Å)", "Cu": "4 O at 1.97 Å and 1 F at 2.64 Å [CuO₄ square]", "O": "2 Cu at 1.97 Å (179° apart) and 4 Ba (2 at 2.70 and 2 at 2.76 Å)", "F": "1 Cu at 2.64 Å and 5 Ba (1 at 2.74 and 4 at 2.89 Å)"}, "shortest_distances_of_other_pairs_Å": {"Ba–Cu": 3.35, "Ba–Ba": 3.78, "Cu–Cu": 3.83}, "lowest_mixture_of_other_formulas": [{"formula": "BaCuO2", "space_group": "Cmcm", "share_of_atoms": 0.727, "formation_energy_eV_per_atom": -1.864, "structure_is_from": "the Materials Project"}, {"formula": "BaF2", "space_group": "Fm-3m", "share_of_atoms": 0.273, "formation_energy_eV_per_atom": -4.183, "structure_is_from": "the Materials Project"}], "energy_above_that_mixture_meV_per_atom": 24}, "notes_on_the_results": {"notes": ["Through its 8 O, Ba1 shares faces with 2 Ba, edges with 4 Ba and 8 Cu, and corners with 8 Ba. Through its 4 O and 5 F, Ba2 shares faces with 5 Ba and 4 Cu, edges with 4 Ba, and corners with 8 Ba and 1 Cu. Through its 4 O and 1 F, Cu shares faces with 4 Ba, edges with 4 Ba, and corners with 1 Ba and 4 Cu (Cu–O–Cu 179°).", "Without a U, the gap in r²SCAN of a compound with moments on an open d shell can be several times too narrow."]}, "run_times": {"relaxation_and_ground_state": ["The learned potential PET-MAD, first guess at the structure, which DFT may not use (11 atoms): 9 s on 4 vCPUs (Intel Xeon).", "r²SCAN single point, 8 runs: from 8 s (11 atoms, 144 k-points, light settings) to 27 s (22 atoms, 72 k-points, spin-polarised, light settings) on 4 vCPUs (AMD EPYC), summing to 2.5 min.", "r²SCAN single point, 7 runs (spin-polarised): from 8 s (22 atoms, 72 k-points, light settings) to 19 s (22 atoms, 128 k-points) on 16 vCPUs (AMD EPYC), summing to 94 s.", "r²SCAN relaxation, 3 runs (spin-polarised, 5 steps): from 12 s (11 atoms, 256 k-points) to 34 s (22 atoms, 128 k-points) on 16 vCPUs (AMD EPYC), summing to 62 s.", "r²SCAN single point (11 atoms, 49 k-points, spin-polarised): 10 s on 4 vCPUs (AMD EPYC).", "r²SCAN relaxation (11 atoms, 256 k-points, spin-polarised, 6 steps): 14 s on 16 vCPUs (AMD EPYC).", "r²SCAN single point with band energies, 3 runs (22 atoms, 128 k-points, spin-polarised): from 74 s (bands at 47 k-points) to 1.8 min (bands at 51 k-points) on 16 vCPUs (AMD EPYC), summing to 4.5 min.", "Together these used 2.1 vCPU-hours."]}}